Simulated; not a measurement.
{"formula": "Ba2Pt2Sn", "space_group": "Immm", "property": "optical response and colour of a metal", "method": {"name": "r²SCAN", "program": "dft", "known_error": "In our tests on 21 metals, its reflectance near 633 nm missed the measured one by 4 percentage points in the median, but by 19 to 28 in copper, TiN and AuAl₂, and in an earlier test by 38 in VN."}, "notes": ["The spectrum is that of independent particles, without local fields or spin–orbit coupling. The free electrons' damping isn't calculated, but taken as 0.1 eV. The transitions between bands are smeared by 0.1 eV, and their lifetimes, which would smooth peaks and dips, are left out.", "A reflectance is a flat surface's at normal incidence, and the colour is that of its mirror reflection in daylight. They and ε are means over polarisations. The film is free-standing and has that mean ε, and the sunlight is AM1.5G. The sphere is far smaller than the wavelength, and a value for a range is a mean over photon energy. The dip is the lowest clear local minimum from 390 to 750 nm, and its place is only rough.", "The lowest plasmon is taken as the first energy at which ε₁ rises through zero with an ε₂ under 2, or under 5 if that zero is sharp. The strongest peak of energy loss can lie far higher. Over 8 eV ε₁ often grazes zero, so the plasmon can be many eV wide, and another zero could have counted. Its energy hasn't been tested against measurement."], "values": {"unscreened_plasma_energy_of_free_electrons_eV": 3.77, "least_unscreened_plasma_energy_over_polarisations_eV": 1.61, "polarisation_of_plasmon_and_onset": "along a", "lowest_plasmon_eV": 10.38, "interband_onset_eV": null, "reflectance_percent": {"450 nm": 46, "550 nm": 51, "633 nm": 52, "650 nm": 51}, "permittivity_at_633_nm": {"ε1": 1.2, "ε2": 17}, "dip_in_reflectance": {"wavelength_nm": 740, "reflectance_percent": 44}, "interband_ε2": {"0.5 eV": 37, "0.75 eV": 30, "1 eV": 18, "1.25 eV": 18, "1.5 eV": 11, "2 eV": 16, "3 eV": 8.0, "5 eV": 7.2}, "colour_CIELAB": {"L*": 77, "a*": 0, "b*": 5, "C*": 5}, "sunlight_absorbed_by_an_opaque_piece_percent": 48, "daylight_through_a_10_nm_film_percent": 32, "width_of_hyperbolic_range_eV": 0.0, "absorption_of_a_small_sphere_in_water_um2_per_um3": {"400 to 700 nm": 20, "700 to 1350 nm": 6.3}, "mean_interband_ε2_from_800_to_2500_nm": 22}, "structure": {"cell": {"a": 4.64, "b": 5.922, "c": 10.047}, "sites": [["Ba", "4i", 0, 0, 0.3018], ["Pt", "4g", 0, 0.2615, 0], ["Sn", "2b", 0, 0.5, 0.5]], "relaxed_in": "r²SCAN", "starting_structure": "a calculated one from the Alexandria database"}, "ground_state": {"method": "r²SCAN", "program": "dft", "energy_above_hull_meV_per_atom": 83, "magnetic_order": "none"}, "notes_on_the_results": {"notes": ["The free electrons' plasma energy is 3.77 eV (5.2 along a, 3.6 along b and 1.6 along c). The plasmon is given for light polarised along a, where the crystal conducts best. That polarisation's ε₁ first rises through zero at 3.43 eV, but with an ε₂ of 5.2 that is too damped to count as a plasmon. The lowest zero that is sharp, or has little loss, is the plasmon at 10.38 eV.", "Up to 8 eV, the mean ε₂ of the transitions between bands has local peaks of 38 at 0.6 eV, 17 at 1.9 eV and 9.2 at 4.0 eV. For light polarised along a, the ε₂ of the transitions between bands is already over 1 at 0.3 eV, the lowest energy that is looked at, so no onset is given. A clear window, in which it stays under 1 just above the plasmon, is looked for only where the plasmon lies under 5 eV.", "At 633 nm, by axis, ε is −9.4 + 15i along a, 2.8 + 25i along b and 10 + 10i along c. Depending on the polarisation, it reflects 64% along a, 55% along b and 38% along c, a contrast of 27 points by the unrounded values.", "The absorption of a small sphere of it in water has no strong, clear peak between 0.5 and 5 eV, but rises to 63 μm² per μm³ by 5 eV. The sphere's plasmon needs ε₁ near −3.5 and a small ε₂.", "From 0.3 eV, the lowest energy that is looked at, to 5.00 eV, ε₁ is negative for one polarisation and positive for another, and that is the widest of several such stretches. But to count as hyperbolic it has to be larger in size than ε₂ in both, and no such range is 0.05 eV wide. Within that stretch it comes nearest at 1.49 eV, where ε is −12 + 12i along a, 3.0 + 17i along b and 7.1 + 7.0i along c."]}, "run_times": {"this_property": ["r²SCAN single point with independent-particle optics (5 atoms, 480 k-points, 240-point k-mesh for the optics, 95 bands, k·p interpolation between the k-points): 43 s on 4 vCPUs (AMD EPYC)."]}}